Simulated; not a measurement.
{"formula": "NdCrGe3", "space_group": "P6_3/mmc", "property": "orbital make-up of the electronic states", "method": {"name": "r²SCAN, with Löwdin's projections of the states", "program": "our DFT code", "known_error": "In our tests on 61 crystals, our DFT code and VASP agreed within 0.05 eV on a centre and 1 point on a share nine times in ten, but another choice of orbitals often changes a share by 10 to 60% of itself, and typically moves a centre by 0.1 eV, or by 0.3 for an early metal's d and 0.7 for a metal's p."}, "notes": ["Our DFT code projects the states on free atoms' orbitals, made orthogonal by Löwdin's method, and our own script averages over energy, so counts and shares are approximate.", "A shell's centre is the mean energy of the middle 80% of its filled states, over all its element's atoms, and its marks are the means around their 10% and 90% points. Its count includes its share of the bonds, so a formally empty shell has one too.", "Energies are from the Fermi level, and states are counted down to −17 eV. A shell may have gaps between its marks, so its centre is a mean and needn't be a level. Weight in a distant band can pull a mark far out, and the centre too.", "Densities of states are of both spins, and are converged to about 5%, except beside narrow peaks and in dips. Those at the Fermi level are averaged over about 0.1 eV, so beside a steep edge they take in its tail.", "The rest of the states lies in shells that aren't named, such as most elements' outer s, or in no orbital, as between the atoms. Most metals' empty p shells aren't projected on, so their neighbours' counts and shares take in part of that weight.", "The d shell of Nd is wide enough to take in part of the neighbours' states, so its weight in the filled states and at the Fermi level can be too high.", "The remaining notes are on the crystal's structure and ground state.", "Nd is calculated as trivalent, with its 4f electrons held in the core, so their moment and levels are left out. Its PAW file is pslibrary's, regenerated with an added f projector that was set by agreement with VASP.", "r²SCAN puts the magnetic metals Cr, Fe and Co too low in energy beside many of their compounds, so one that has been made can seem unstable, most of all where that element is among its competing phases.", "r²SCAN can give a metal moments that are too large, or that the real one lacks, and can choose the wrong order."], "structure": {"cell": {"a": 6.15, "c": 5.884}, "sites": [["Nd", "2c", "1/3", "2/3", 0.25], ["Cr", "2a", 0, 0, 0], ["Ge", "6h", 0.8045, 0.609, 0.25]], "relaxed_in": "r²SCAN", "starting_structure": "a measured one from the Crystallography Open Database"}, "values": {"filled_shells": {"Nd 5d": {"electrons_per_atom": 2.2, "centre_eV": -3.7, "lower_mark_eV": -9.2, "upper_mark_eV": -1.1}, "Cr 3d": {"electrons_per_atom": 5.2, "centre_eV": -2.44, "lower_mark_eV": -4.9, "upper_mark_eV": -1.0}, "Ge 4s": {"electrons_per_atom": 1.4, "centre_eV": -9.3, "lower_mark_eV": -11.9, "upper_mark_eV": -5.6}, "Ge 4p": {"electrons_per_atom": 2.8, "centre_eV": -3.65, "lower_mark_eV": -7.9, "upper_mark_eV": -1.4}}, "states_at_the_fermi_level_per_eV_per_atom": 0.24, "mean_states_per_eV_per_atom_in_ranges_from_the_fermi_level": {"−1.5 to 0 eV": 0.34, "−0.3 to 0 eV": 0.22, "0 to 0.3 eV": 0.45, "0 to 1.5 eV": 0.66}, "shares_at_the_fermi_level_percent": {"Cr 3d": 36, "Ge 4p": 33, "Nd 5d": 19, "Ge 4s": 8, "the rest": 5}, "states_at_the_fermi_level_per_eV_per_atom_of_its_element": {"Nd 5d": 0.22, "Cr 3d": 0.42, "Ge 4s": 0.03, "Ge 4p": 0.13}}, "ground_state": {"method": "r²SCAN", "program": "our DFT code", "energy_above_hull_meV_per_atom": 50, "magnetic_order_without_4f_moments": "antiferromagnetic"}, "notes_on_the_results": {"notes": ["Within 1.5 eV of the Fermi level the density of states, per eV and atom and averaged over about 0.1 eV, is highest (0.86) at the upper end of that range. Within 1.5 eV of the Fermi level it is lowest (0.13) at −0.90 eV."]}, "run_times": {"this_property": ["Our DFT code, r²SCAN single point with density of states (20 atoms, 147 k-points, 1,014-point k-mesh for the density of states, spin-polarised): 1.7 min on 16 vCPUs (AMD EPYC)."]}}